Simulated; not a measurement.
{"fragment": "Al(C2H5)2", "formula": "AlC4H10", "face": "NiAl(110)", "about": "Part of a network of reactions for the thermal atomic layer deposition of NiAl on itself. The slab was cut from the crystal at rev-vdW-DF2's lattice (a = 2.881 Å), and is 6.2 Å thick, with its lowest 50% of atoms held and Al and Ni outermost. In rev-vdW-DF2 it had the lowest surface energy of 8 endings of 5 low-index faces that aren't polar, each in its smallest cell, at chemical potentials midway between those of the film's equilibria with its two neighbouring solids. In rev-vdW-DF2's tests of this slab with Cl, CO and an adatom, a finer k-mesh than the energies' moved an energy of adsorption by up to 0.02 eV (1.2%), a wider cell (where the site was the same) by 0.01 eV (1.1%), and more held layers by 0.04 eV (2.9%), where the percentages are of those energies' mean size.", "method": "Plane-wave PAW DFT. rev-vdW-DF2 made the structures and vibrations, from starts that learned potentials proposed, and r²SCAN+rVV10, optB88-vdW and RPBE are single points on those structures. optB88-vdW is close kin to rev-vdW-DF2, so their agreement shows little, and RPBE has no dispersion, so it binds large fragments too weakly. A star marks what is adsorbed. Each fragment is alone in its cell on a clean face, where a film that grows is crowded and rough. Energies are electronic, with no zero-point energy unless they say so. The slab is Al32Ni32, with its lowest 32 atoms held, in a cell of 0.94 nm² by 25 Å, with a dipole correction. Its k-mesh is 2×2 shifted for structures and 3×3 for energies, which are extrapolated from a Gaussian smearing of 0.2 eV. Each energy had a search for lower electronic states. rev-vdW-DF2's also tested for a magnet, and the other methods have spin only where it found one. Free molecules and solids were relaxed in rev-vdW-DF2 too, in cells and meshes of their own, and each method has one cutoff for them and the slab. Atoms count as bonded within 1.22 times the sum of their covalent radii plus 0.1 Å, and hollows of different stacking aren't told apart. Wavenumbers are with the slab held still, so by the reduced mass the stretch of a bond to one of its atoms is too low, by up to about half where that atom is much the lighter.", "search": "The learned potential PET-MAD relaxed 112 starts, which were made by docking it at random sites. It then tried 96 changes to the lowest. Another learned potential relaxed 144 more starts. DFT relaxed 5 of the proposed structures.", "known_errors": ["Against 9 binding energies of H, O and small molecules on Ru, Rh and Ir, derived from measurements, the mean absolute error was 0.33 eV (29% of the mean size) in rev-vdW-DF2, 0.49 (43%) in r²SCAN+rVV10, 0.33 (29%) in optB88-vdW and 0.29 (25%) in RPBE. In rev-vdW-DF2, all of them were too strong. RPBE's error is mostly that of NH₃ and two alkanes, which it binds too weakly or not at all. In rev-vdW-DF2, 7 differences between them of over 0.2 eV (0.61 on average) were 25% off, and 100% had the right sign. So rev-vdW-DF2 missed our pass mark (0.2 eV and 25%, with differences under 50% off and 85% right in sign). Trends between faces are barely tested. No measured case had a halogen, a precursor or a large ligand, or was on Mo or a compound.", "In all 26 whole reactions that were checked against tabulated enthalpies (of metal halides, carbonyls and RuO₄), all four methods put the way from the gaseous precursor to the film too far uphill, by a mean 1.6 to 1.9 eV a molecule (47% to 57% of the mean size). Their spread doesn't show this error, and how it's shared among the steps is unknown.", "A random 75 early fragments were searched again, about three times as hard and from another seed. In rev-vdW-DF2 that found a state over 0.1 eV lower (3% of a mean formation energy) in 6 of them, by at most 0.8 eV. The larger ones among them had had about 50 to 65 starts on PET-MAD, where later ones have 112."], "formation_energy_eV": {"reaction": "Al(solid) + 4 CH4(g) → Al(C2H5)2* + 3 H2(g)", "rev-vdW-DF2": 1.61, "r²SCAN+rVV10": 1.78, "optB88-vdW": 1.43, "RPBE": 2.72, "range": "1.29 eV, 68% of their mean size (0.35 eV without RPBE)", "signs": "agree"}, "in_rev-vdW-DF2": {"bonded": "Al to 2 Al and 2 Ni", "bonds_to_the_slab_Å": {"Al1–Ni(s)": [2.53, 2.53], "Al1–Al(s)": [2.89, 2.89]}, "own_bonds_Å": {"Al1–C2": 2.01, "C2–C5": 1.54, "Al1–C9": 2.01, "C9–C12": 1.54}, "bader_charge_e": 0.47, "bader_charges_e": {"Al1": 1.9, "C2": -0.65, "C5": 0.03, "C9": -0.65, "C12": 0.03}, "work_function_eV": {"clean": 4.89, "with_it": 4.61}, "d_band_centre_of_the_bonded_atoms_when_clean_eV": -1.53, "largest_move_of_a_slab_atom_Å": 0.07, "wavenumbers_cm-1": "37 44 48 52 80 98 124 129 145 189 204 263 278 510 539 583 630 870 887 925 933 967 969 1147 1150 1199 1203 1356 1359 1382 1386 1433 1435 1445 1449 2887 2889 2906 2912 2923 2924 2959 2960 2977 2979", "structure_Å": "Al1 0.00 0.00 1.97; C2 -1.33 0.98 3.12; H3 -2.27 1.26 2.61; H4 -1.62 0.23 3.88; C5 -0.71 2.21 3.79; H6 -1.40 2.66 4.53; H7 -0.47 3.00 3.05; H8 0.22 1.97 4.32; C9 1.33 -0.99 3.11; H10 2.27 -1.26 2.61; H11 1.62 -0.24 3.88; C12 0.71 -2.23 3.77; H13 0.47 -3.01 3.03; H14 1.39 -2.68 4.51; H15 -0.23 -1.99 4.30; Al(s) 1.71 -1.20 -0.03; Al(s) -1.70 1.21 -0.03; Ni(s) -0.80 -1.13 -0.15; Ni(s) 0.80 1.13 -0.15"}, "run_times": ["a search for a fragment's poses with the learned potential PET-MAD (79 atoms): 644 s on 16 vCPUs (AMD EPYC).", "relaxations with a learned potential, and not DFT (79 atoms): 38 s on one shared H100.", "rev-vdW-DF2 relaxation of a slab, 6 runs (64 to 79 atoms): 23 to 223 s each on 16 vCPUs (AMD EPYC).", "rev-vdW-DF2 single point on a slab, with a search for lower electronic states, 3 runs (64 to 79 atoms): 12 to 252 s each on 16 vCPUs (AMD EPYC).", "r²SCAN+rVV10 single point on a slab, with a search for lower electronic states, 2 runs (64 to 79 atoms): 68 to 189 s each on 16 vCPUs (AMD EPYC).", "optB88-vdW single point on a slab, with a search for lower electronic states, 2 runs (64 to 79 atoms): 25 to 37 s each on 16 vCPUs (AMD EPYC).", "RPBE single point on a slab, with a search for lower electronic states, 2 runs (64 to 79 atoms): 17 to 31 s each on 16 vCPUs (AMD EPYC).", "rev-vdW-DF2 force constants of an adsorbate by finite differences in the DFT code, 3 runs (79 atoms): 321 to 360 s each on 16 vCPUs (AMD EPYC)."]}